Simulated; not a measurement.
{"formula": "Ca2Ir2In3Ge", "space_group": "Cm", "property": "Mössbauer parameters", "of": {"nucleus": "193Ir"}, "method": {"name": "r²SCAN", "program": "dft", "known_error": "These runs use's own PAW data, which differ from the ground state's."}, "notes": ["Spin–orbit coupling is left out, which can move the gradients at and beside Ir and In. In our tests it moved some heavy elements' by next to nothing, and Bi's in Bi₂Se₃ by over half.", "The line was fitted to shifts from −2.26 to +0.26 mm/s, so one outside that range may be further off."], "structure": {"cell": {"a": 10.553, "b": 4.299, "c": 7.552, "beta": 91.45}, "sites": [["Ca", "2a", 0, 0, 0], ["Ca", "2a", 0.1383, 0, 0.5268], ["Ir", "2a", 0.2742, 0, 0.9759], ["Ir", "2a", 0.8482, 0, 0.5161], ["In", "2a", 0.4145, 0, 0.2973], ["In", "2a", 0.435, 0, 0.6989], ["In", "2a", 0.7107, 0, 0.2008], ["Ge", "2a", 0.7283, 0, 0.8071]], "relaxed_in": "r²SCAN", "starting_structure": "a calculated one from the Open Quantum Materials Database"}, "values": {"sites": {"Ir1": {"isomer_shift_mm_per_s": 0.27, "quadrupole_splitting_mm_per_s": 2.37, "Vzz_1e21_V_per_m2": 14.0, "asymmetry": 0.77, "Vzz_axis": "at 89° to its shortest bond (to Ge)"}, "Ir2": {"isomer_shift_mm_per_s": 0.28, "quadrupole_splitting_mm_per_s": 0.78, "Vzz_1e21_V_per_m2": 5.03, "asymmetry": 0.13, "Vzz_axis": "at 51° to its shortest bond (to Ge)"}}, "mean_isomer_shift_mm_per_s": 0.27}, "ground_state": {"method": "r²SCAN", "program": "dft", "energy_above_hull_meV_per_atom": 49, "magnetic_order": "none"}, "notes_on_the_results": {"notes": ["The parameters are for atoms at rest. Velocities are for the γ ray of 73 keV. The splitting has the sign of eQVzz, for the ground level's tabulated quadrupole moment Q of +751 mb (Stone, IAEA, INDC(NDS)-0833, 2021). A site's number counts its element's sites in the structure's order.", "By Löwdin's projections in the DFT code, Ir1's d orbitals hold 8.22 electrons, and dxy + dx²−y² − (dxz + dyz)/2 − dz² is −0.10, with z along the axis of Vzz; Ir2's d orbitals hold 8.26 electrons, and dxy + dx²−y² − (dxz + dyz)/2 − dz² is −0.06, with z along the axis of Vzz. These counts move charge from anions to cations, so they compare only between sites with like neighbours, and to about 0.03 electron. A positive imbalance makes Vzz more positive, but uneven p orbitals, which aren't counted, often outweigh it.", "The isomer shift is against Ir metal, from the density at the nucleus by a straight line that is fitted to the measured shifts of 7 sites. So few sites make the known error itself unsure, and five of them are complex ions, which we calculated in salts of our own choice."]}, "run_times": {"this_property": ["r²SCAN single point with electric field gradients (8 atoms, 2,304 k-points): 50 s on 16 vCPUs (Intel Xeon).", "r²SCAN single point with electric field gradients on a coarser k-mesh as a check (8 atoms, 1,080 k-points): 3.2 min on 4 vCPUs (Intel Xeon).", "r²SCAN single point (8 atoms, 540 k-points): 22 s on 16 vCPUs (AMD EPYC).", "Together these used 32 vCPU-minutes."]}}